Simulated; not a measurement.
{"formula": "KNaPuCl6", "space_group": "P-31c", "property": "Bader charges", "method": {"name": "r²SCAN+U (U = 1 eV on Pu), with Bader's analysis of the density", "program": "our DFT code", "known_error": "In our tests on over 100 crystals, our DFT code's and VASP's mean charges of an element differed by 0.01 e in the median, and by about 0.3 e at most, in perchlorates, where our DFT code's match a calculation with all the electrons."}, "notes": ["A Bader charge is not an oxidation state: in a salt it's usually smaller, and in an alloy it also counts how the atoms share the space.", "Our own script averages the atoms' charges, and gives any maximum of the density on a bond between two like atoms of a non-metal or metalloid to those atoms.", "The values leave out spin–orbit coupling.", "The remaining notes are on the crystal's structure and ground state.", "r²SCAN+U can choose the wrong magnetic order, or give one to a crystal that really has none."], "caution": "The crystal's structure or ground state is in some doubt; see the notes after the results.", "structure": {"cell": {"a": 7.086, "c": 13.162}, "sites": [["K", "2b", 0, 0, 0], ["Na", "2c", "1/3", "2/3", 0.25], ["Pu", "2d", "2/3", "1/3", 0.25], ["Cl", "12i", 0.02, 0.3729, 0.6378]], "relaxed_in": "r²SCAN+U (U = 1 eV on Pu)", "starting_structure": "a calculated one from the Alexandria database"}, "values": {"mean_charges_e": {"K": 0.89, "Na": 0.89, "Pu": 2.32, "Cl": -0.68}, "mean_basin_volumes_Å3": {"K": 22.5, "Na": 9.3, "Pu": 18.0, "Cl": 37.1}}, "ground_state": {"method": "r²SCAN+U", "program": "our DFT code", "energy_above_hull_meV_per_atom": 1, "magnetic_order": "ferromagnetic", "kind_of_order_is_decided_in_this_method": false}, "notes_on_the_results": {"notes": ["The basins leave out 5% of the cell, where the density is under 0.001 electrons per bohr³.", "The remaining notes are on the crystal's structure and ground state.", "The ground state's moments on plutonium are the spins alone, without the orbital moments that spin–orbit coupling brings. The real moments on plutonium, and their order, may be quite different, or they may vanish.", "The magnetic order is undecided, since the lowest states are too close to rank with confidence. The spins lie 7.0 Å or more apart and hardly couple, so they would be paramagnetic at all but the lowest temperatures.", "An order of the f orbitals strains the crystal by up to 0.7% and shifts atoms by up to 0.07 Å, which is averaged out in the structure that is given."]}, "run_times": {"this_property": ["Our DFT code, r²SCAN+U single point with Bader charges (18 atoms, 80 k-points, spin-polarised): 2.2 min on 16 vCPUs (Intel Xeon)."]}}